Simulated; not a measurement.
{"subject": "Diffusion of S in place of Cu, with one Cu vacancy, along the coincidence interface of Al-terminated θ-CuAl2(001) with O-terminated α-quartz SiO2(0001)", "series": ["Vacancies, alone or with a guest, diffusing along the coincidence interface of Al-terminated θ-CuAl2(001) with O-terminated α-quartz SiO2(0001), in which the moving element changes", "Diffusion of S in place of Cu, with one Cu vacancy, along interfaces of CuAl2 (θ phase), in which the liner or cap changes"], "method": "Plane-wave PAW r²SCAN, at a cutoff of 540 eV, with no spin–orbit coupling, zero-point energy, tunnelling or entropy. The periodic cell has 175 sites and one defect, 8.5 Å from its images. Its size is fixed, as are the atoms at its second interface, 12.2 Å away through the CuAl2 and 10.4 Å on the other side. The perfect crystal's cell has 96 sites, and meshes that are about as dense. A learned potential proposed the defect's forms and the hops between them, some of several atoms at once, from 4.5 Å into the CuAl2, where heights are negative, to 1.0 Å beyond the interface. The guest wasn't tried on the sites of the SiO2 or inside that, where it may lie lower. An optimiser of ours then relaxed on r²SCAN's forces the forms that might be lowest, and the forms and saddles of the lowest routes, aiming at 0.03 eV/Å, on 4 k-points and with a Gaussian smearing of 0.25 eV. Those runs had no spin. It passed by those of the host's hops that the potential, corrected by the case's DFT results, put about 0.3 eV or more under their route's top. For some lesser hop it found only a path that stays under the route's top, and no saddle. Hops in which atoms pass from site to site in a ring round the cell, or that take an antisite about half its width from the rest of the defect, were left out. Each relaxed hop was traced from end to end, in steps that move no atom by more than about 1 Å, so a short one may have no points but its ends and its top. No frequencies were calculated. Each energy is a single point on 22 k-points, with a search for lower electronic states, extrapolated from a smearing of 0.15 eV. There the program solves a few k-points and interpolates to the rest, and the search's trials take a coarser mesh. The other methods are such single points on r²SCAN's deciding structures, on 22 k-points, scaled to their own volume of CuAl2: PBEsol (510 eV, lengths × 1.0011) and RPBE (510 eV, lengths × 1.0199). Lengths, charges and moments are r²SCAN's. A route is a chain of hops that carries S on without end, at least partly along the named direction, and its migration barrier is its highest point over that defect's lowest form. A guest and its vacancy or extra atom travel together, within about half the cell's width, so routes on which they part are left out. Of the host's atoms only Cu was sent from site to site, so forms and routes with antisites weren't sought, though any that turned up count. They could raise or lower the barrier. Each migration barrier counts from the lowest state in its own cell, so where the interface binds the mover it can have a higher one than the crystal and still carry more.", "known_errors": "In random cases without a gap, a second search, twice as hard and on another potential, changed the easiest direction's value by 0.03 eV on average (2% of the mean value), and by over 0.1 eV in 4 of 32, and the other direction's by 0.02 eV on average (1% of the mean value), and by over 0.1 eV in 3 of 32. In tests, mostly of metals' grain boundaries, a new search in a cell of about twice the area changed the easiest direction's value by 0.15 eV on average (8% of the mean value), and by over 0.1 eV in 7 of 12, and the other direction's by 0.13 eV on average (6% of the mean value), and by over 0.1 eV in 3 of 11. One ordered boundary or interface at 0 K isn't a real one, which is more disordered and has many routes. ", "lab_check": "This sort missed its lab check, of activation energies along wires' interfaces. Differences between liners or caps were off by 0.39 eV, or 128% of their measured size. Real liners and caps are often amorphous, and ours are crystals.", "clean_interface": {"method": "r²SCAN", "surface_cells_of_wire_and_partner": [3, 5], "angle_between_their_shortest_lattice_vectors_deg": 15.0, "wire_strain_percent": 0, "partner_principal_strains_percent": [3.5, -0.4], "wire_thickness_A": 12.2, "partner_thickness_A": 10.4, "wire_atoms_in_a_full_layer": 18, "wire_atoms_added_at_the_interface": 0, "wires_outer_layers": [{"atoms": 18, "spacing_from_the_partners_first_layer_A": 1.9}], "pairs_across_the_interface": {"Al-O": {"shortest_A": 1.76, "within_2.24_A": {"pairs_per_nm2": 16.7, "mean_A": 1.89}}, "Al-Si": {"shortest_A": 2.87}, "Cu-O": {"shortest_A": 3.07}, "Cu-Si": {"shortest_A": 4.09}}, "work_of_parting_one_layer_within_the_wire_J_m2": 2.42, "found_by": "learned potentials' searches over translations and the number of the wire's formula units, with the lowest forms relaxed in r²SCAN. The orientation and termination were chosen, and the interface was kept sharp."}, "doubts": ["Some of these results are doubtful; see the notes after them."], "in_the_perfect_crystal": [{"defect": "S in place of Cu, with one Cu vacancy", "searched": {"PET-MAD": {"starts": 111, "forms": 53, "paths": 242}, "r²SCAN": {"forms": 5, "paths": 3, "further_tops_looked_at": 10}}, "forms": [{"form": "A", "S": {"neighbours_A": {"Al": [2.31, 2.43, 2.44, 2.64, 2.89], "Cu": [2.63]}, "next_atom_beyond_those_A": 3.27, "Voronoi_volume_A3": 17.0, "from_the_nearest_Cu_site_A": 2.37}, "antisites": ["Al on Cu, 2.4 Å from the empty site"], "atoms_between_sites": ["S"], "element_of_the_empty_site": "Cu", "emptiest_Cu_site_before_it_was_emptied": {"neighbours_A": {"Cu": [2.4, 2.4], "Al": [2.56, 2.56, 2.56, 2.56, 2.56, 2.56, 2.56, 2.56]}, "next_atom_beyond_those_A": 4.24, "Voronoi_volume_A3": 12.1}, "nearest_atom_to_that_site_now_A": 2.1, "S_to_that_A": 2.37, "host_atoms_well_off_their_sites": 1, "over_the_lowest_form_eV": {"r²SCAN": 0.0}}, {"form": "B", "S": {"neighbours_A": {"Al": [2.29, 2.41, 2.44, 2.52]}, "next_atom_beyond_those_A": 2.85, "Voronoi_volume_A3": 17.4, "from_the_nearest_Cu_site_A": 2.37}, "antisites": ["Al on Cu, 4.2 Å from the empty site"], "atoms_between_sites": ["S"], "element_of_the_empty_site": "Cu", "emptiest_Cu_site_before_it_was_emptied": {"neighbours_A": {"Cu": [2.4, 2.4], "Al": [2.56, 2.56, 2.56, 2.56, 2.56, 2.56, 2.56, 2.56]}, "next_atom_beyond_those_A": 4.24, "Voronoi_volume_A3": 12.1}, "nearest_atom_to_that_site_now_A": 0.21, "S_to_that_A": 2.71, "host_atoms_well_off_their_sites": 1, "over_the_lowest_form_eV": {"r²SCAN": 0.04}}, {"form": "C", "S": {"neighbours_A": {"Al": [2.4, 2.4, 2.4, 2.44], "Cu": [2.51]}, "next_atom_beyond_those_A": 2.91, "Voronoi_volume_A3": 16.3, "from_the_nearest_Cu_site_A": 2.53}, "antisites": ["Al on Cu, 2.4 Å from the empty site"], "atoms_between_sites": ["S"], "element_of_the_empty_site": "Cu", "emptiest_Cu_site_before_it_was_emptied": {"neighbours_A": {"Cu": [2.4, 2.4], "Al": [2.56, 2.56, 2.56, 2.56, 2.56, 2.56, 2.56, 2.56]}, "next_atom_beyond_those_A": 4.24, "Voronoi_volume_A3": 12.1}, "nearest_atom_to_that_site_now_A": 2.11, "S_to_that_A": 3.31, "host_atoms_well_off_their_sites": 1, "over_the_lowest_form_eV": {"r²SCAN": 0.4}}, {"form": "D", "S": {"neighbours_A": {"Al": [2.35, 2.38, 2.42, 2.76], "Cu": [2.51, 2.57]}, "next_atom_beyond_those_A": 3.22, "Voronoi_volume_A3": 16.3, "from_the_nearest_Cu_site_A": 2.51}, "antisites": ["Al on Cu, 4.8 Å from the empty site"], "atoms_between_sites": ["S"], "element_of_the_empty_site": "Cu", "emptiest_Cu_site_before_it_was_emptied": {"neighbours_A": {"Cu": [2.4, 2.4], "Al": [2.56, 2.56, 2.56, 2.56, 2.56, 2.56, 2.56, 2.56]}, "next_atom_beyond_those_A": 4.24, "Voronoi_volume_A3": 12.1}, "nearest_atom_to_that_site_now_A": 0.12, "S_to_that_A": 3.33, "host_atoms_well_off_their_sites": 1, "over_the_lowest_form_eV": {"r²SCAN": 0.73}}], "main_hops": [{"hop": 1, "between_forms": ["C", "A"], "atoms_that_move_A": [["S", 1.89]], "S_at_the_top": {"neighbours_A": {"Al": [2.37, 2.43], "Cu": [2.38]}, "next_atom_beyond_those_A": 2.74, "Voronoi_volume_A3": 16.3}, "top_over_its_two_ends_eV": {"r²SCAN": [0.13, 0.53]}, "top_over_the_lowest_form_eV": {"r²SCAN": 0.53}}, {"hop": 2, "between_forms": ["D", "one that isn't listed"], "atoms_that_move_A": [["Al", 2.01], ["S", 0.82]], "S_at_the_top": {"neighbours_A": {"Al": [2.29, 2.35, 2.36, 2.41], "Cu": [2.63]}, "next_atom_beyond_those_A": 2.97, "Voronoi_volume_A3": 14.8}, "top_over_the_lowest_form_eV": {"r²SCAN": 1.3}}, {"hop": 3, "between_forms": ["D", "A"], "atoms_that_move_A": [["Cu", 2.38]], "Cu_at_the_top": {"neighbours_A": {"Al": [2.35, 2.43, 2.45, 2.45]}, "next_atom_beyond_those_A": 2.87, "Voronoi_volume_A3": 15.7}, "top_over_its_two_ends_eV": {"r²SCAN": [0.58, 1.31]}, "top_over_the_lowest_form_eV": {"r²SCAN": 1.31}}], "lowest_route_in_any_direction": {"hops_in_a_repeat": 12, "repeat_A": 4.8, "highest_hop": 3, "migration_barrier_eV": {"r²SCAN": 1.31, "PBEsol": 1.19, "RPBE": 1.06}}}], "at_the_interface": [{"defect": "S in place of Cu, with one Cu vacancy", "searched": {"PET-MAD": {"starts": 482, "paths": 627}, "r²SCAN": {"paths": 32, "further_tops_looked_at": 36}}, "main_hops": [{"hop": 1, "between_forms": ["one that isn't listed", "one that isn't listed"], "atoms_that_move_A": [["Cu", 2.4], ["S", 0.81]], "S_at_the_top": {"height_A": -0.38, "neighbours_A": {"Cu": [2.22], "Al": [2.23, 2.29]}, "next_atom_beyond_those_A": 2.92, "Voronoi_volume_A3": 17.0}, "top_over_the_lowest_form_eV": {"r²SCAN": 2.53}}, {"hop": 2, "between_forms": ["one that isn't listed", "one that isn't listed"], "atoms_that_move_A": [["Cu", 3.93], ["Al", 1.81]], "Cu_at_the_top": {"height_A": -4.46, "neighbours_A": {"Al": [2.29, 2.31, 2.44, 2.49, 2.52, 2.8], "Cu": [2.75]}, "next_atom_beyond_those_A": 2.88, "Voronoi_volume_A3": 14.7}, "top_over_the_lowest_form_eV": {"r²SCAN": 2.56}}, {"hop": 3, "between_forms": ["C", "D"], "atoms_that_move_A": [["Cu", 2.7], ["S", 2.08], ["Al", 0.88], ["Al", 0.86]], "S_at_the_top": {"height_A": -1.81, "neighbours_A": {"Al": [2.35, 2.42, 2.48]}, "next_atom_beyond_those_A": 2.75, "Voronoi_volume_A3": 17.6}, "top_over_its_two_ends_eV": {"r²SCAN": [1.54, 0.14]}, "top_over_the_lowest_form_eV": {"r²SCAN": 2.63}}, {"hop": 4, "between_forms": ["D", "one that isn't listed"], "atoms_that_move_A": [["S", 1.7], ["Al", 1.21]], "S_at_the_top": {"height_A": -1.89, "neighbours_A": {"Al": [2.31, 2.35, 2.44, 2.66, 2.79, 2.94], "O": [2.74]}, "next_atom_beyond_those_A": 3.27, "Voronoi_volume_A3": 17.9}}], "lowest_route_along_[010]": {"hops_in_a_repeat": 30, "repeat_A": {"[010]": 12.0, "[-100]": 6.0}, "highest_hop": 4, "migration_barrier_eV": {"r²SCAN": 2.64, "PBEsol": 2.13, "RPBE": 2.39}}, "lowest_route_along_[-100]": {"hops_in_a_repeat": 30, "repeat_A": {"[010]": 12.0, "[-100]": 6.0}, "highest_hop": 4}}], "result": {"in the perfect crystal": {"migration_barrier_eV": {"r²SCAN": 1.31, "PBEsol": 1.19, "RPBE": 1.06}}, "with_the_segregation_energy_counted": {"about": "That difference plus the segregation energy is the change in the activation energy of the flux that this defect carries, while it's dilute and in equilibrium with the perfect crystal. A strongly bound one soon fills its sites, and then gains less. Another defect may carry more."}, "log10_rates": {"about": "The common logarithm of (kT/h) exp(−E/kT), per second, with that migration barrier as E. The prefactor is assumed, and entropies and correlation are left out, so it may be off by a few powers of ten. It's for a defect that is already there.", "at_100_C": {"perfect crystal": {"r²SCAN": -4.8, "PBEsol": -3.2, "RPBE": -1.4, "spread": 3.4}}, "at_400_C": {"perfect crystal": {"r²SCAN": 3.3, "PBEsol": 4.2, "RPBE": 5.2, "spread": 1.9}}}}, "structures": {"of": "S in place of Cu, with one Cu vacancy, at the interface, relaxed in r²SCAN", "cell_A": [[6.0007, 6.0007, 0.0], [-12.0015, 6.0007, 0.0], [0.117, 0.6609, 22.6178]], "interface_at_z_A": 11.31, "symbols": "Al Al Al Al Al Al Al Al Al Al Al Al Si Si Si Si Si O O O O O O O O O O Cu Cu Cu Cu Cu Cu Al Al Al Al Al Al Al Al Al Al Al Al Al Al Al Al Al Al Al Al Al Al Al Al Al Al Al Al Al Al Al Al Al Al Al Al Al Al Al Al Al Al Al Al Al Al Al Al O O O O O O O O O O Si Si Si Si Si O O O O O O O O O O Si Si Si Si Si O O O O O O O O O O Si Si Si Si Si O O O O O O O O O O Si Si Si Si Si O O O O O O O O O O Cu Cu Cu Cu Cu Cu Cu Cu Cu Cu Cu Cu Cu Cu Cu Cu Cu Cu Cu Cu Cu Cu S", "lowest_form_A": [[-5.55, 5.51, 0.09], [-1.92, 8.59, 21.19], [-2.03, 5.48, 22.26], [-4.16, 9.25, 1.24], [-5.25, 11.64, 22.08], [-7.88, 6.96, 1.01], [-7.92, 4.22, 0.27], [0.62, 3.66, 0.05], [-0.19, 6.17, 0.82], [4.25, 6.04, 0.82], [3.24, 3.54, 0.2], [-3.19, 2.9, 22.27], [-8.95, 5.58, 20.03], [0.97, 8.28, 19.82], [-7.19, 10.13, 20.23], [-3.84, 6.82, 20.08], [-0.74, 3.49, 20.2], [-2.27, 10.51, 21.09], [2.0, 7.92, 21.02], [-5.87, 10.19, 21.18], [-2.44, 6.66, 20.94], [0.51, 3.32, 21.2], [-0.46, 8.73, 20.32], [-8.46, 9.69, 21.11], [-5.09, 6.61, 21.02], [-2.03, 3.93, 21.16], [-10.15, 6.34, 20.8], [-5.81, 2.96, 0.87], [-3.74, 4.12, 1.24], [-5.97, 8.11, 0.37], [-9.64, 8.01, 22.04], [0.27, 1.27, 0.82], [2.13, 6.31, 22.44], [-3.02, 8.56, 3.35], [-5.22, 4.77, 3.1], [-0.22, 7.71, 3.13], [-8.05, 5.72, 3.28], [2.78, 2.84, 3.2], [-5.04, 10.49, 3.37], [-6.12, 7.68, 3.1], [3.8, 5.62, 3.33], [-3.21, 2.84, 3.26], [0.86, 4.77, 2.97], [-0.29, 1.62, 3.14], [-2.24, 5.66, 2.87], [-6.18, 5.74, 5.52], [-2.07, 7.6, 5.59], [-3.16, 4.67, 5.46], [-5.14, 8.69, 5.62], [-6.2, 11.76, 5.5], [-8.11, 7.65, 5.51], [-3.2, 10.62, 5.48], [0.94, 2.73, 5.4], [-0.16, 5.74, 5.42], [-2.05, 1.65, 5.47], [2.81, 4.61, 5.63], [-5.08, 2.8, 5.48], [-3.35, 8.93, 7.68], [-5.19, 4.68, 7.87], [-0.04, 7.52, 7.66], [-8.0, 5.8, 7.63], [-9.14, 8.69, 8.09], [-5.24, 10.81, 7.86], [-6.21, 7.83, 8.22], [3.99, 5.83, 7.98], [-3.13, 2.8, 7.78], [0.93, 4.68, 7.79], [0.0, 1.74, 7.92], [-1.98, 5.68, 7.78], [-4.04, 6.8, 9.3], [-1.61, 8.4, 9.46], [-1.63, 4.93, 10.89], [-5.62, 8.49, 10.87], [-5.1, 11.15, 10.56], [-7.87, 6.69, 10.16], [-6.96, 4.44, 11.08], [-10.26, 7.81, 10.94], [0.89, 4.08, 10.33], [-2.34, 2.3, 10.5], [3.39, 5.5, 10.82], [0.92, 8.92, 9.87], [-1.86, 9.87, 12.45], [2.42, 5.42, 12.3], [-6.21, 7.86, 12.4], [-2.71, 3.78, 11.83], [-11.23, 6.48, 11.87], [-5.24, 3.88, 11.49], [4.3, 7.03, 11.64], [-4.4, 9.74, 11.55], [-0.06, 4.99, 11.74], [-8.66, 7.51, 11.7], [-4.1, 4.1, 12.66], [-0.55, 0.77, 12.79], [-3.37, 9.63, 12.86], [0.98, 5.42, 12.95], [-7.69, 7.83, 12.99], [-3.8, 10.81, 13.89], [0.43, 6.83, 13.56], [-8.14, 9.24, 13.63], [-4.26, 5.6, 13.23], [-0.34, 2.09, 13.66], [-4.23, 3.05, 13.86], [5.19, 5.49, 13.72], [-3.56, 8.2, 13.57], [0.97, 4.32, 14.13], [-7.93, 6.71, 14.12], [-8.82, 5.62, 14.9], [1.0, 7.87, 14.67], [-7.4, 10.28, 14.62], [-3.86, 6.79, 14.27], [0.03, 3.2, 14.79], [-7.8, 4.58, 15.56], [2.08, 7.08, 15.56], [-6.22, 9.46, 15.39], [-2.52, 6.28, 15.02], [0.8, 2.51, 16.01], [-0.14, 8.52, 15.6], [3.58, 4.87, 15.7], [-5.04, 7.04, 15.34], [-1.33, 3.9, 15.26], [-9.79, 6.29, 15.99], [-0.9, 9.64, 16.49], [2.74, 5.97, 16.53], [-5.68, 8.2, 16.27], [-1.99, 5.15, 16.05], [-10.49, 7.39, 16.93], [-1.93, 8.92, 17.54], [1.6, 5.15, 17.34], [-6.89, 7.47, 17.07], [-3.23, 4.49, 16.83], [-11.63, 6.69, 17.83], [-5.83, 4.56, 17.28], [3.75, 6.79, 17.48], [-4.56, 8.79, 17.28], [-0.9, 5.9, 16.99], [-9.34, 8.07, 17.85], [-4.36, 4.63, 17.95], [4.93, 6.8, 18.57], [-3.36, 9.22, 18.24], [0.26, 5.68, 18.1], [-7.82, 7.81, 18.35], [-3.47, 10.75, 18.73], [0.73, 7.04, 18.8], [-7.09, 9.1, 18.98], [-4.04, 6.05, 18.68], [-1.14, 2.18, 19.38], [-4.24, 3.45, 19.02], [4.68, 5.61, 19.61], [-3.42, 8.39, 19.68], [-0.37, 4.66, 19.16], [-7.86, 6.63, 19.46], [-4.2, 6.74, 1.76], [-2.0, 7.81, 1.1], [-9.87, 5.68, 1.42], [-7.14, 9.68, 1.95], [1.92, 7.04, 1.82], [-1.15, 3.6, 1.74], [-7.1, 3.71, 4.29], [-4.16, 6.67, 4.36], [-7.12, 9.66, 4.44], [-10.17, 6.7, 4.11], [-1.12, 3.74, 4.21], [1.83, 6.73, 4.28], [-4.14, 6.68, 6.84], [-1.14, 9.65, 6.77], [-10.13, 6.71, 6.58], [-7.19, 9.69, 6.9], [1.98, 6.69, 6.72], [-1.08, 3.67, 6.58], [-3.97, 12.53, 8.96], [-7.07, 9.97, 9.48], [-1.12, 3.69, 8.98], [2.01, 6.82, 9.22], [-2.55, 6.95, 11.06]], "top_of_the_easiest_route_A": [[-5.55, 5.51, 0.09], [-1.92, 8.59, 21.19], [-2.03, 5.48, 22.26], [-4.16, 9.25, 1.24], [-5.25, 11.64, 22.08], [-7.88, 6.96, 1.01], [-7.92, 4.22, 0.27], [0.62, 3.66, 0.05], [-0.19, 6.17, 0.82], [4.25, 6.04, 0.82], [3.24, 3.54, 0.2], [-3.19, 2.9, 22.27], [-8.95, 5.58, 20.03], [0.97, 8.28, 19.82], [-7.19, 10.13, 20.23], [-3.84, 6.82, 20.08], [-0.74, 3.49, 20.2], [-2.27, 10.51, 21.09], [2.0, 7.92, 21.02], [-5.87, 10.19, 21.18], [-2.44, 6.66, 20.94], [0.51, 3.32, 21.2], [-0.46, 8.73, 20.32], [-8.46, 9.69, 21.11], [-5.09, 6.61, 21.02], [-2.03, 3.93, 21.16], [-10.15, 6.34, 20.8], [-5.81, 2.96, 0.87], [-3.74, 4.12, 1.24], [-5.97, 8.11, 0.37], [-9.64, 8.01, 22.04], [0.27, 1.27, 0.82], [2.13, 6.31, 22.44], [-3.07, 8.49, 3.34], [-5.25, 4.69, 3.05], [-0.22, 7.62, 3.11], [-8.08, 5.66, 3.26], [2.71, 2.76, 3.18], [-5.09, 10.43, 3.36], [-6.13, 7.62, 3.08], [3.75, 5.55, 3.31], [-3.23, 2.77, 3.26], [0.8, 4.69, 2.99], [-0.33, 1.52, 3.16], [-2.23, 5.58, 2.85], [-6.2, 5.63, 5.46], [-2.08, 7.44, 5.51], [-3.18, 4.58, 5.45], [-5.15, 8.6, 5.58], [-6.27, 11.67, 5.48], [-8.18, 7.52, 5.48], [-3.23, 10.5, 5.43], [0.9, 2.6, 5.45], [-0.17, 5.61, 5.44], [-2.12, 1.56, 5.51], [2.74, 4.53, 5.59], [-5.08, 2.68, 5.46], [-3.21, 8.56, 7.8], [-5.13, 4.54, 7.81], [-0.2, 7.47, 7.7], [-8.16, 5.51, 7.69], [-9.25, 8.45, 7.94], [-5.33, 10.6, 7.83], [-6.27, 7.37, 7.75], [3.93, 5.64, 7.92], [-3.14, 2.69, 7.88], [0.93, 4.54, 7.79], [-0.07, 1.54, 7.98], [-2.14, 5.58, 7.85], [-5.89, 5.4, 10.27], [-1.86, 7.42, 9.9], [-1.58, 5.08, 10.87], [-5.24, 7.74, 11.52], [-5.74, 11.01, 10.8], [-7.89, 7.17, 9.95], [-8.57, 4.66, 10.34], [-10.37, 7.75, 10.95], [0.93, 4.09, 10.38], [-2.36, 2.41, 10.59], [3.57, 5.57, 11.0], [0.8, 8.64, 10.02], [-2.53, 10.16, 12.02], [2.45, 5.45, 12.37], [-6.38, 7.49, 12.82], [-2.69, 3.94, 11.8], [-11.26, 6.54, 12.03], [-5.24, 3.92, 11.42], [4.24, 7.22, 11.81], [-5.08, 9.68, 11.97], [-0.02, 4.95, 11.79], [-8.63, 7.79, 11.56], [-4.12, 4.09, 12.6], [-0.6, 0.88, 12.92], [-3.74, 9.63, 12.89], [1.0, 5.42, 13.0], [-7.91, 7.81, 13.04], [-3.86, 10.37, 14.3], [0.38, 6.81, 13.6], [-8.17, 9.26, 13.69], [-4.32, 5.52, 13.31], [-0.39, 2.17, 13.81], [-4.2, 2.97, 13.74], [5.12, 5.58, 13.82], [-3.68, 7.98, 13.12], [1.02, 4.34, 14.19], [-8.66, 6.72, 13.95], [-8.98, 5.55, 14.99], [0.98, 7.9, 14.64], [-7.46, 10.32, 14.67], [-3.88, 6.77, 14.23], [0.07, 3.26, 14.9], [-7.63, 4.85, 15.5], [2.03, 7.15, 15.6], [-6.29, 9.53, 15.46], [-2.5, 6.36, 14.97], [0.85, 2.51, 16.08], [-0.16, 8.65, 15.49], [3.5, 4.9, 15.73], [-4.97, 7.2, 15.32], [-1.25, 4.02, 15.39], [-9.88, 6.16, 16.16], [-0.9, 9.76, 16.43], [2.66, 6.0, 16.54], [-5.71, 8.27, 16.29], [-2.01, 5.26, 16.07], [-10.52, 7.36, 17.01], [-2.0, 9.03, 17.38], [1.48, 5.17, 17.28], [-6.9, 7.47, 17.05], [-3.29, 4.58, 16.76], [-11.7, 6.7, 17.88], [-5.85, 4.58, 17.33], [3.66, 6.8, 17.53], [-4.62, 8.82, 17.34], [-1.01, 6.05, 17.07], [-9.35, 8.04, 17.91], [-4.37, 4.64, 17.96], [4.86, 6.81, 18.6], [-3.37, 9.25, 18.22], [0.19, 5.72, 18.11], [-7.81, 7.8, 18.36], [-3.49, 10.76, 18.74], [0.73, 7.03, 18.83], [-7.09, 9.1, 18.98], [-4.04, 6.04, 18.7], [-1.19, 2.18, 19.42], [-4.23, 3.42, 18.98], [4.63, 5.61, 19.62], [-3.38, 8.38, 19.64], [-0.41, 4.65, 19.14], [-7.83, 6.61, 19.46], [-4.18, 6.71, 1.74], [-2.01, 7.81, 1.08], [-9.89, 5.69, 1.42], [-7.18, 9.63, 1.95], [1.93, 6.98, 1.82], [-1.16, 3.5, 1.74], [-7.12, 3.62, 4.19], [-4.18, 6.56, 4.29], [-7.18, 9.56, 4.37], [-10.21, 6.61, 4.11], [-1.14, 3.62, 4.24], [1.8, 6.64, 4.29], [-4.15, 6.55, 6.73], [-1.15, 9.55, 6.57], [-10.19, 6.52, 6.63], [-7.26, 9.54, 6.79], [1.88, 6.62, 6.76], [-1.13, 3.58, 6.63], [-1.15, 9.49, 8.93], [-4.11, 12.22, 9.13], [-1.08, 3.61, 9.0], [2.08, 6.63, 9.29], [-5.47, 8.76, 9.42]]}, "notes_on_the_results": {"doubts": ["For S in place of Cu, with one Cu vacancy, at the interface: in this narrow cell it can travel through its periodic image, by a closed row of displaced atoms or by leaving a part of itself behind, which is no lone defect's route. Such forms, and the hops whose proposed paths do so, were set aside. ", "For S in place of Cu, with one Cu vacancy, at the interface: the host can rebuild around it into a structure that is 0.65 eV lower in r²SCAN, at the relaxations' settings. That was set aside, so its forms here are only metastable, and a route through rebuilt ones might have a lower top.", "For S in place of Cu, with one Cu vacancy, at the interface: its lowest form has an atom on another element's site, and might come apart. Such forms weren't sought systematically, so other cells may have one that was missed. In r²SCAN, at the relaxations' settings, it lies 0.10 eV under the lowest relaxed form with none, from which its barriers would be that much lower. The relaxed hops of its routes don't pass that form, so its barriers assume equilibrium between the forms, and leaving it may take more.", "For S in place of Cu, with one Cu vacancy, at the interface: its route along [010] passes a form with an atom on another element's site, and such routes weren't sought systematically.", "For S in place of Cu, with one Cu vacancy, at the interface: its route along [-100] passes a form with an atom on another element's site, and such routes weren't sought systematically.", "For S in place of Cu, with one Cu vacancy, in the perfect crystal: its lowest form has an atom on another element's site, and might come apart. Such forms weren't sought systematically, so other cells may have one that was missed. In r²SCAN, at the relaxations' settings, it lies 1.17 eV under the lowest relaxed form with none, from which its barriers would be that much lower.", "For S in place of Cu, with one Cu vacancy, in the perfect crystal: its route in any direction passes a form with an atom on another element's site, and such routes weren't sought systematically.", "At the interface a lone Cu vacancy's lowest form has antisites in r²SCAN. Those weren't sought systematically beside the guest, so the pair may be only metastable, and its values don't compare with that vacancy's."]}, "run_times": ["search for forms and paths on the learned potential PET-MAD, 2 runs (174 atoms): 2,774 to 8,528 s each on 16 vCPUs (Intel Xeon).", "r²SCAN relaxations of forms, paths and saddles in the DFT code, 33 runs (174 atoms): 14 to 381 s each on one H100.", "force constants on the learned potential PET-MAD, from which DFT's optimiser starts, 21 runs (174 atoms): 47 to 592 s each on 8 vCPUs (AMD EPYC, Intel Xeon).", "search for forms and paths on the learned potential PET-MAD, 30 runs (95 to 174 atoms): 2 to 3,295 s each on 8 vCPUs (AMD EPYC, Intel Xeon).", "r²SCAN single point, with a search for lower electronic states, in the DFT code, 8 runs (174 atoms): 37 to 54 s each on one H100.", "PBEsol stresses of the perfect crystal, for its lattice, in the DFT code (6 atoms): 51 s on 16 vCPUs (AMD EPYC).", "PBEsol single point, with a search for lower electronic states, in the DFT code, 3 runs (174 atoms): 23 to 26 s each on one H100.", "RPBE stresses of the perfect crystal, for its lattice, in the DFT code (6 atoms): 49 s on 16 vCPUs (AMD EPYC).", "RPBE single point, with a search for lower electronic states, in the DFT code, 3 runs (174 atoms): 23 to 44 s each on one H100.", "r²SCAN single point, with a search for lower electronic states, in the DFT code (175 atoms): 35 s on one H200.", "PBEsol single point, with a search for lower electronic states, in the DFT code (175 atoms): 23 s on one H200.", "RPBE single point, with a search for lower electronic states, in the DFT code (175 atoms): 29 s on one H200.", "r²SCAN relaxations of forms, paths and saddles in the DFT code, 10 runs (95 atoms): 165 to 515 s each on 8 vCPUs (AMD EPYC, AMD EPYC 9755).", "r²SCAN single point, with a search for lower electronic states, in the DFT code, 8 runs (95 to 96 atoms): 337 to 773 s each on 8 vCPUs (AMD EPYC, AMD EPYC 9755, Intel Xeon).", "PBEsol single point, with a search for lower electronic states, in the DFT code, 5 runs (95 to 96 atoms): 180 to 347 s each on 8 vCPUs (AMD EPYC 9755, Intel Xeon).", "RPBE single point, with a search for lower electronic states, in the DFT code, 5 runs (95 to 96 atoms): 195 to 378 s each on 8 vCPUs (AMD EPYC 9755, Intel Xeon)."]}